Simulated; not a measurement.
{"formula": "Cr5Ir", "space_group": "P4/mmm", "property": "relaxed structure and formation energy", "method": {"name": "r²SCAN", "program": "dft", "known_error": "On magnetic metals in our tests, it missed measured formation enthalpies by 0.08 eV per atom and volumes by 2% on average. Its competing phases and elements may have used any of our builds. Put on one zero, their energies agreed within 0.13 meV per atom in nine of ten, but about one magnetic run in fifty ended in another state."}, "notes": ["A learned potential took the relaxation's first steps, and DFT finished it. No distortion of lower symmetry was looked for, except any that an order of spins or orbitals brings, so the crystal may be unstable against one.", "The values with spin–orbit coupling rest on a further run, with no atom moved and the spins started along c. All the others leave it out.", "The hull is built from a list of measured and predicted phases of these elements, in the same method. Most of those were relaxed by a learned potential and then loosely by DFT, which in a few left the potential's cell as it was.", "In our tests the cohesive energies of 22 transition metals missed by 0.4 eV per atom on average, and a compound carries its elements' errors in proportion.", "The states at the Fermi level are averaged over about 0.1 eV.", "A label such as Cr1 counts that element's sites, in the structure's order.", "The formation energy is relative to antiferromagnetic bcc Cr and fcc Ir.", "Our list of phases has no other structure of this formula, so none was compared.", "r²SCAN puts the magnetic metals Cr, Fe and Co too low in energy beside many of their compounds, so one that has been made can seem unstable, most of all where that element is among its competing phases. In our tests, the formation energies of CoSb, Co₂P, Zr₂Co, HfCo₂, FeGe, FeSi and Cr₃Si lay about 0.1 to 0.2 eV per atom above measured ones, but those of Pt's alloys with Cr or Fe (CrPt₃, FePt, FePt₃ and Fe₃Pt) lay about as far below.", "r²SCAN can give a metal moments that are too large, or that the real one lacks, and can choose the wrong order.", "r²SCAN's large moments on Cr made several metals' volumes over 5% too large in our tests."], "structure": {"cell": {"a": 2.956, "c": 9.037}, "sites": [["Cr", "1a", 0, 0, 0], ["Cr", "2g", 0, 0, 0.3209], ["Cr", "2h", 0.5, 0.5, 0.164], ["Ir", "1d", 0.5, 0.5, 0.5]], "relaxed_in": "r²SCAN", "before_relaxation": {"source": "a calculated one from the Alexandria database", "space_group": "P4/mmm", "cell": {"a": 2.875, "c": 8.941}, "sites": [["Cr", "1a", 0, 0, 0], ["Cr", "2g", 0, 0, 0.3103], ["Cr", "2h", 0.5, 0.5, 0.1604], ["Ir", "1d", 0.5, 0.5, 0.5]]}}, "values": {"formation_energy_eV_per_atom": 0.017, "energy_above_hull_meV_per_atom": 100, "cohesive_energy_eV_per_atom": 4.08, "band_gap_eV": 0.0, "states_at_fermi_level_per_eV_per_atom": 0.75, "unenhanced_sommerfeld_coefficient_mJ_per_K2_per_mol_of_atoms": 1.76, "density_g_per_cm3": 9.51, "volume_Å3_per_atom": 13.16, "magnetic_order": "ferrimagnetic", "kind_of_order_is_decided_in_this_method": true, "net_moment_μB_per_formula_unit": 3.0, "formation_energy_with_spin_orbit_eV_per_atom": 0.016, "band_gap_with_spin_orbit_eV": 0.0, "states_at_fermi_level_with_spin_orbit_per_eV_per_atom": 0.77, "dimensions_of_bonding": 3, "is_polar": false, "nearest_neighbours_Å": {"Cr–Cr": 2.53, "Cr–Ir": 2.64}, "neighbours": {"Cr1": "14 Cr (8 at 2.56, 2 at 2.90 and 4 at 2.96 Å)", "Cr2": "9 Cr (4 at 2.53, 1 at 2.90 and 4 at 2.96 Å) and 4 Ir at 2.64 Å", "Cr3": "13 Cr (4 at 2.53, 4 at 2.56 and 5 at 2.96 Å) and 1 Ir at 3.04 Å", "Ir": "10 Cr (8 at 2.64 and 2 at 3.04 Å) and 4 Ir at 2.96 Å"}, "lowest_mixture_of_other_formulas": [{"formula": "Cr", "share_of_atoms": 0.667}, {"formula": "CrIr", "space_group": "Pmma", "share_of_atoms": 0.333, "formation_energy_eV_per_atom": -0.249, "structure_is_by_analogy": true}], "energy_above_that_mixture_meV_per_atom": 100}, "run_times": {"relaxation_and_ground_state": ["The learned potential PET-OMat, first guess at the structure, which DFT may not use (6 atoms): 9 s on 4 vCPUs (AMD EPYC).", "r²SCAN single point, 3 runs (spin-polarised): from 21 s (6 atoms, 128 k-points) to 5.5 min (12 atoms, 294 k-points, light settings) on 4 vCPUs (Intel Xeon), summing to 11 min.", "r²SCAN single point, 6 runs (12 atoms, spin-polarised, light settings): from 24 s to 2.4 min (both of those: 400 k-points) on 16 vCPUs, summing to 5.9 min.", "r²SCAN relaxation (6 atoms, 486 k-points, spin-polarised, 6 steps): 23 s on 4 vCPUs (Intel Xeon).", "r²SCAN relaxation (12 atoms, 242 k-points, spin-polarised, 6 steps): 40 s on 16 vCPUs (Intel Xeon).", "r²SCAN single point, 20 runs: from 8 s (6 atoms, 588 k-points, light settings) to 46 s (12 atoms, 400 k-points, spin-polarised, light settings) on 4 vCPUs (Intel Xeon), summing to 7.4 min.", "r²SCAN single point, 6 runs (12 atoms, spin-polarised): from 13 s (300 k-points, light settings) to 26 s (400 k-points, light settings) on 16 vCPUs, summing to 2.1 min.", "r²SCAN single point with band energies (6 atoms, 1,152 k-points, bands at 247 k-points, spin-polarised): 7 s on 16 vCPUs (AMD EPYC).", "r²SCAN single point with density of states (6 atoms, 288 k-points, 2,304-point k-mesh for the density of states, spin-polarised): 21 s on 4 vCPUs (Intel Xeon).", "r²SCAN+SOC single point with density of states (6 atoms, 288 k-points, 2,304-point k-mesh for the density of states): 29 s on 16 vCPUs (Intel Xeon).", "Together these used 3.8 vCPU-hours."]}}